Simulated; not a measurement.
{"formula": "TlCrF3", "space_group": "P4/mbm", "property": "effective masses", "method": {"name": "r²SCAN+U without spin–orbit coupling or phonons, as the bare bands' conductivity masses, averaged over each edge's carriers at 300 K", "program": "The DFT code and BoltzTraP2 26.3.1"}, "notes": ["A carrier's mass is the harmonic mean over directions.", "The distance to the next band is the least at one k-point, among the states within 0.1 eV of the edge.", "Spin–orbit coupling on its heavy atoms can change the masses markedly.", "The moments are held in their order, which a real crystal may have lost at 300 K. Another order, even of nearly the same energy, can halve or double a heavy mass.", "These masses can depend strongly on the U, and with the same U two codes differed by a quarter in one of our tests. Real carriers in such a crystal may hop as small polarons, which are left out.", "The remaining notes are on the crystal's structure and ground state.", "In our tests on five chlorides and bromides, the gap in r²SCAN with a U was up to 1.5 eV too narrow. We have tested no fluoride, whose gap may be several eV too narrow.", "With spin–orbit coupling a gap in r²SCAN+U is usually too narrow, so it needn't be nearer the real one than the gap without.", "r²SCAN+U can choose the wrong magnetic order, or give one to a crystal that really has none."], "caution": "Some of these results are doubtful; see the notes after them.", "structure": {"cell": {"a": 6.191, "c": 4.011}, "sites": [["Tl", "2a", 0, 0, 0], ["Cr", "2c", 0, 0.5, 0.5], ["F", "2d", 0, 0.5, 0], ["F", "4h", 0.2254, 0.7254, 0.5]], "relaxed_in": "r²SCAN+U (U = 1 eV on Cr)", "starting_structure": "a calculated one from the Alexandria database"}, "values": {"electron_mass_mₑ": 0.56, "electron_masses_by_direction_mₑ": {"in the ab plane": 0.59, "along c": 0.51}, "electron_density_of_states_mass_mₑ": 1.2, "effective_density_of_conduction_states_at_300_K_per_cm3": 3.2e+19, "distance_to_the_next_conduction_band_of_its_spin_eV": 0.0, "hole_mass_mₑ": 4.4, "hole_masses_by_direction_mₑ": {"in the ab plane": 5.1, "along c": 3.5}, "hole_density_of_states_mass_mₑ": 7.4, "effective_density_of_valence_states_at_300_K_per_cm3": 5.1e+20, "distance_to_the_next_valence_band_of_its_spin_eV": 0.17}, "ground_state": {"method": "r²SCAN+U", "program": "dft", "energy_above_hull_meV_per_atom": 32, "magnetic_order": "antiferromagnetic"}, "notes_on_the_results": {"notes": ["Two bands of one spin meet at the conduction bottom, to within 5 meV.", "The gap of these bands, 1.44 eV, is well under HSE06's, 2.44, but HSE06 can overstate the gaps of such compounds, so either may be the nearer.", "The magnetic cell is twice as large as the crystal's primitive cell. That folds the bands, so the next band can be the same one, brought from another wavevector.", "The remaining notes are on the crystal's structure and ground state.", "The lowest calculated mixture of competing phases rests on the fitted energy of Cr, with which that metal's compounds are usually off by 0.1 eV for each of its atoms, and seldom by over 0.3. Alloys and other metal-rich compounds of Cr are left out in r²SCAN+U, and one of them might lower the mixture."], "on_the_method": {"known_error": "We have no test on magnets or on bands as narrow as its holes', whose masses depend strongly on the functional and the U, and whose real carriers often hop as small polarons."}}, "run_times": {"this_property": ["r²SCAN+U single point with band energies, 7 runs (20 atoms, 150 k-points, spin-polarised): from 16 s (bands at 1 k-point) to 80 s (bands at 320 k-points) on 16 vCPUs, summing to 4.7 min.", "BoltzTraP2, band interpolation and Boltzmann transport (20 atoms, 8 bands, 678 irreducible k-points): 42 s on 4 vCPUs (AMD EPYC).", "Together these used 79 vCPU-minutes."]}}